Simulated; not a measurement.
{"formula": "GdCu4In", "space_group": "F-43m", "property": "surface energy and work function", "of": {"face": "(1 1 0)", "terminations": ["2 Cu, with GdCu2In at 1.27 Å beneath it as cut", "GdCu2In, with 2 Cu at 1.27 Å beneath it as cut"]}, "method": {"name": "r²SCAN on a slab", "program": "dft", "known_error": "In our r²SCAN tests on four faces of Fe and Ni, work functions were 0.25 to 1.0 eV too low, and Fe's mean surface energy matched measurement; other magnets' are untested."}, "notes": ["The slab was started in the crystal's magnetic order, and no other was tried at the face.", "The surface stress is rough: in our test on one face of a metal, it went from 0.8 to 1.9 N/m with the mesh and the thickness.", "The moments are sizes, for each element's outermost atoms, however deep those lie. Each is within a sphere whose radius is about 0.4 of its atom's shortest bond, so a change in that bond at the face changes the value by that alone.", "The cut breaks 19.1 Cu–In (2.99 Å), 19.1 Gd–Cu (2.99 Å), 16.3 Cu–Cu (2.54 to 2.56 Å) and 5.4 Gd–In (3.12 Å) bonds per nm², for the two new faces together.", "The slab's two sides differ, so its energy and stress are their means, and any pair of numbers is in the order of the terminations.", "The slab is bare and stoichiometric. A learned potential (PET-OMat, with Tb for Gd) chose its cut and starting positions, from which r²SCAN relaxed it, with its middle held. A reconstruction may have been missed, and no other thickness was tried.", "The remaining notes are on the crystal's structure and ground state.", "r²SCAN can choose the wrong magnetic order in a metal."], "values": {"mean_surface_energy_J_per_m2": 1.55, "work_function_eV": [4.3, 3.71], "mean_tensile_surface_stress_averaged_over_directions_N_per_m": 1.3, "outer_atoms_move_out_from_slab_middle_A": [{"Cu": -0.24}, {"Gd": 0.07, "Cu": -0.2, "In": 0.12}], "moment_within_spheres_of_topmost_atoms_μB": [{"Gd": 7.07}, {"Gd": 7.11}], "their_moment_within_spheres_in_the_crystal_μB": [{"Gd": 7.07}, {"Gd": 7.07}]}, "structure": {"cell": {"a": 7.206}, "sites": [["Gd", "4a", 0, 0, 0], ["Cu", "16e", 0.6244, 0.6244, 0.6244], ["In", "4c", 0.25, 0.25, 0.25]], "relaxed_in": "r²SCAN", "starting_structure": "a calculated one from the Materials Project", "slab": {"atoms": 72, "thickness_A": 15.3, "surface_cell": {"a": 8.83, "b": 8.83, "gamma": 70.5}}}, "ground_state": {"method": "r²SCAN", "program": "dft", "energy_above_hull_meV_per_atom": 0, "magnetic_order": "antiferromagnetic"}, "notes_on_the_results": {"notes": ["Another cut of this face gives 1.51 J/m²."]}, "run_times": {"this_property": ["The learned potential PET-OMat, first guess at the structure, which DFT may not use (24 atoms): 10 s on 4 vCPUs (AMD EPYC).", "The learned potential PET-OMat, screening and relaxations of candidate slabs, 3 runs (at most 96 atoms): from 61 s (1 face) to 2.0 min (5 faces) on 16 vCPUs, summing to 4.7 min.", "r²SCAN relaxation in a fixed cell, 5 runs (spin-polarised, cell with vacuum): from 2.5 min (48 atoms, 25 k-points, 5 steps) to 6.7 min (72 atoms, 25 k-points, 5 steps) on 16 vCPUs, summing to 20 min.", "r²SCAN relaxation in a fixed cell (72 atoms, 20 k-points, spin-polarised, cell with vacuum, 5 steps): 12 s on one H100 GPU.", "r²SCAN single point, 5 runs (spin-polarised, cell with vacuum): from 4.8 min (48 atoms, 64 k-points) to 15 min (72 atoms, 49 k-points) on 16 vCPUs, summing to 40 min.", "r²SCAN single point, 4 runs (spin-polarised): from 10 s (24 atoms, 576 k-points) to 17 s (72 atoms, 42 k-points, cell with vacuum) on one H100 GPU, summing to 53 s.", "Together these used 17 vCPU-hours and 65 s of an H100.", "These runs were for 6 cuts of its faces together."]}}